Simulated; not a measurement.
{"series": "TaCp(CO)4* (Cp is cyclopentadienyl, C5H5), on the clean faces of conductors", "what_changes": "the face", "about": "These values are gathered from the members' own records, and the series may have further members that aren't given here. A pair of members is compared in the methods that have both. The methods disagree on it if two put it in opposite orders, each by more than any stated margin, and it's otherwise too close to tell if one is within that margin. Signs are counted likewise. A percentage is null where the mean size is within the margin. Agreement between methods doesn't show that they're right.", "quantities": [{"quantity": "the energy of TaCp(CO)4(g) → TaCp(CO)4*, in eV", "methods_and_checks": ["Plane-wave PAW DFT. rev-vdW-DF2 made the structures and vibrations, from starts that learned potentials proposed, and r²SCAN+rVV10, optB88-vdW and RPBE are single points on those structures. optB88-vdW is close kin to rev-vdW-DF2, so their agreement shows little, and RPBE has no dispersion, so it binds large fragments too weakly. A star marks what is adsorbed. Each fragment is alone in its cell on a clean face, where a film that grows is crowded and rough. Energies are electronic, with no zero-point energy unless they say so. Against 9 binding energies of H, O and small molecules on Ru, Rh and Ir, derived from measurements, the mean absolute error was 0.33 eV (29% of the mean size) in rev-vdW-DF2, 0.49 (43%) in r²SCAN+rVV10, 0.33 (29%) in optB88-vdW and 0.29 (25%) in RPBE. In rev-vdW-DF2, all of them were too strong. RPBE's error is mostly that of NH₃ and two alkanes, which it binds too weakly or not at all. In rev-vdW-DF2, 7 differences between them of over 0.2 eV (0.61 on average) were 25% off, and 100% had the right sign. So rev-vdW-DF2 missed our pass mark (0.2 eV and 25%, with differences under 50% off and 85% right in sign). Trends between faces are barely tested. No measured case had a halogen, a precursor or a large ligand, or was on Mo or a compound. In all 26 whole reactions that were checked against tabulated enthalpies (of metal halides, carbonyls and RuO₄), all four methods put the way from the gaseous precursor to the film too far uphill, by a mean 1.6 to 1.9 eV a molecule (47% to 57% of the mean size). Their spread doesn't show this error, and how it's shared among the steps is unknown."], "members": [{"member": "Al₃Ta(110)", "rev-vdW-DF2": -0.85, "r²SCAN+rVV10": -0.93, "optB88-vdW": -0.89, "RPBE": 1.12}, {"member": "TaSi₂(10-12)", "note": "It moves an atom of the slab by 1.08 Å, so it doesn't simply lie on the face as that was cut.", "rev-vdW-DF2": -1.18, "r²SCAN+rVV10": -1.39, "optB88-vdW": -1.2, "RPBE": 1.15}, {"member": "ε-TaN(10-11)", "rev-vdW-DF2": -3.77, "r²SCAN+rVV10": -4.39, "optB88-vdW": -3.9, "RPBE": -1.18}], "agreement": {"margin": 0.05, "all methods but RPBE": {"on_each_member's_sign": {"agree": 3, "disagree": 0}, "on_each_pair's_order": {"agree": 3, "disagree": 0}}, "all methods": {"on_each_member's_sign": {"agree": 1, "disagree": 2}, "on_each_pair's_order": {"agree": 2, "disagree": 0, "too_close_to_tell": 1}}, "r²SCAN+rVV10 against rev-vdW-DF2": {"on_each_member's_sign": {"agree": 3, "disagree": 0}, "on_each_pair's_order": {"agree": 3, "disagree": 0}, "mean_difference": -0.303, "mean_absolute_difference_as_percent_of_the_mean_size": 15.7, "mean_absolute_difference_in_changes_between_members_as_percent_of_their_mean_size": 18.5}, "optB88-vdW against rev-vdW-DF2": {"on_each_member's_sign": {"agree": 3, "disagree": 0}, "on_each_pair's_order": {"agree": 3, "disagree": 0}, "mean_difference": -0.0633, "mean_absolute_difference_as_percent_of_the_mean_size": 3.3, "mean_absolute_difference_in_changes_between_members_as_percent_of_their_mean_size": 3.8}, "RPBE against rev-vdW-DF2": {"on_each_member's_sign": {"agree": 1, "disagree": 2}, "on_each_pair's_order": {"agree": 2, "disagree": 0, "too_close_to_tell": 1}, "mean_difference": 2.3, "mean_absolute_difference_as_percent_of_the_mean_size": 118.8, "mean_absolute_difference_in_changes_between_members_as_percent_of_their_mean_size": 21.2}}}]}